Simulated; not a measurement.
{"formula": "V3CoNi4", "space_group": "I4/mmm", "property": "magnetocrystalline anisotropy and orbital moments", "method": {"name": "r²SCAN with spin–orbit coupling, in the projected form, by second variation, summed by tetrahedra", "program": "dft", "known_error": "On 20 ferromagnetic metals in our tests, given their measured structures and orders, it had the measured easy direction for 16 and the anisotropy constant within a factor of two for 10, but another order can reverse its sign. r²SCAN has no unique form for spins that can tilt. On 60 random magnets with small cells, in the DFT code but with smearing, older PAW data and coarser k-meshes, the spin–orbit part in its multicollinear form, which we trust less, differed from the projected form's by a median of 21%, and had the other sign for 6. In the projected form, second variation came within 10% of self-consistent runs for 56 of the 58 of those that had both."}, "notes": ["The anisotropy is for 0 K, and includes the dipolar energy. We haven't tested the orbital moments against measurements.", "The remaining notes are on the crystal's structure and ground state.", "r²SCAN puts the magnetic metals Cr, Fe and Co too low in energy beside many of their compounds, so one that has been made can seem unstable, most of all where that element is among its competing phases.", "r²SCAN can give a metal moments that are too large, or that the real one lacks, and can choose the wrong order."], "values": {"anisotropy_constant_MJ_per_m3": -0.042, "anisotropy_energy_meV_per_magnetic_atom": -0.012, "easy_plane_at_right_angles_to": "c", "direction_is_clear_of_the_k_point_error": true, "field_that_turns_it_out_of_the_plane_T": 0.35, "spin_magnetisation_T": 0.3, "orbital_moments_μB": {"spins along c": {"V1": -0.016, "Co": 0.06, "Ni": 0.017}, "spins along a": {"V1": -0.005, "Co": 0.06, "Ni": 0.014}}}, "structure": {"cell": {"a": 3.496, "c": 14.782}, "sites": [["V", "2a", 0, 0, 0], ["V", "4e", 0, 0, 0.2529], ["Co", "2b", 0, 0, 0.5], ["Ni", "8g", 0, 0.5, 0.1212]], "relaxed_in": "r²SCAN", "starting_structure": "a calculated one from the Alexandria database"}, "ground_state": {"method": "r²SCAN", "program": "dft", "energy_above_hull_meV_per_atom": 52, "magnetic_order": "ferrimagnetic"}, "notes_on_the_results": {"notes": ["In the calculated order, spins are opposed in all of the Co–V1 pairs at 2.47 Å and in none of the Co–Co pairs at 3.50 Å. An element's sites are numbered as they come in the structure. The real crystal's pattern can be another.", "Spin–orbit coupling is added to the collinear state by second variation. In r²SCAN the spin moments within atomic spheres are V1 −0.56, V2 0.22, Co 1.56, Ni 0.30 μB. The magnetic atoms are taken to be those of V1 and Co.", "The spins lie in the plane at right angles to c. Along c they cost 0.0119 meV per magnetic atom more, so K = −0.042 MJ/m³, to within about 0.004 from the k-points and how they are summed.", "In meV per magnetic atom, the energy along a less that along c is made of −0.0178 from spin–orbit coupling in second variation with smearing, −0.0021 from removing the smearing and +0.0080 from the dipolar fields between the atoms (without a sample's shape). Half the change in each element's spin–orbit energy is V −0.0199, Co −0.0302, Ni +0.0340. That splits what two elements cause together equally between them, and would add up to the first part if second order were exact.", "Orbital moments are means over a site's atoms, projected on orthogonalised (Löwdin) atomic orbitals, in second variation, and positive where parallel to the atom's spin.", "As a magnet it has no easy axis, and so no magnetic hardness.", "The dipolar part is summed over the spin density of the run without spin–orbit coupling. It leaves out each atom's field on itself, taking an atom to be all the points that lie nearest to it. With touching spheres as the atoms, it would be +0.0081 meV per magnetic atom, in place of +0.0080.", "In its projected form, r²SCAN sees the spin density only along the direction that is being tested, so a tilt of the spins away from that direction has no exchange field.", "The finest k-mesh has 4,096 points. The directions' energies are summed on it by tetrahedra, which have no smearing but converge more slowly with the k-mesh. The density, the spin and orbital moments and the elements' shares have a Gaussian smearing of 0.1 eV. The PAW data and the cutoff, of 561 eV, are the defaults of the DFT code."]}, "run_times": {"this_property": ["r²SCAN single point (8 atoms, 512 k-points, spin-polarised): 23 s on 4 vCPUs (Intel Xeon).", "NumPy and SciPy, dipolar sum over the spin density: 3 s on 4 vCPUs (Intel Xeon).", "r²SCAN single point with force-theorem magnetic anisotropy, continued from the converged state, 2 runs (8 atoms, 512 k-points, spin-polarised): 65 s and 3.4 min (4,096-point k-mesh for the non-self-consistent bands) on 4 vCPUs (Intel Xeon).", "Together these used 20 vCPU-minutes."]}}